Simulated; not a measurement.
{"formula": "CdZnAsBr", "space_group": "R3m", "property": "Bader charges", "method": {"name": "r²SCAN+rVV10, with Bader's analysis of the density", "program": "our DFT code", "known_error": "In our tests on over 100 crystals, our DFT code's and VASP's mean charges of an element differed by 0.01 e in the median, and by about 0.3 e at most, in perchlorates, where our DFT code's match a calculation with all the electrons."}, "notes": ["A Bader charge is not an oxidation state: in a salt it's usually smaller, and in an alloy it also counts how the atoms share the space.", "Our own script averages the atoms' charges, and gives any maximum of the density on a bond between two like atoms of a non-metal or metalloid to those atoms.", "Electrons between the atoms, as in an electride, count as an atom's unless the density has a maximum there."], "caution": "The crystal's structure or ground state is in some doubt; see the notes after the results.", "values": {"mean_charges_e": {"Cd": 0.7, "Zn": 0.56, "As": -0.7, "Br": -0.56}, "mean_basin_volumes_Å3": {"Cd": 23.1, "Zn": 17.6, "As": 31.3, "Br": 35.9}}, "structure": {"cell": {"a": 4.151, "c": 21.685}, "sites": [["Cd", "3a", 0, 0, 0], ["Zn", "3a", 0, 0, 0.4533], ["As", "3a", 0, 0, 0.1165], ["Br", "3a", 0, 0, 0.5996]], "relaxed_in": "r²SCAN+rVV10", "starting_structure": "a calculated one from the Alexandria database"}, "ground_state": {"method": "r²SCAN+rVV10", "program": "our DFT code", "energy_above_hull_meV_per_atom": 61, "magnetic_order": "none"}, "notes_on_the_results": {"notes": ["The remaining notes are on the crystal's structure and ground state.", "The crystal's strongest bonds, judged by their lengths, formed layers before its relaxation, and now form a three-dimensional network.", "The ground state's bands, in r²SCAN+rVV10, touch or overlap only slightly, and that functional can close a real gap."]}, "run_times": {"this_property": ["Our DFT code, r²SCAN+rVV10 single point with Bader charges (4 atoms, 2,048 k-points): 62 s on 4 vCPUs (Intel Xeon)."]}}